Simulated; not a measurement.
{"formula": "LiNd4AgO8", "space_group": "Cmmm", "property": "effective masses", "method": {"name": "r²SCAN without spin–orbit coupling or phonons, as the bare bands' conductivity masses, averaged over each edge's carriers at 300 K", "program": "Our DFT code and BoltzTraP2 26.3.1", "known_error": "We have no test on the edges of a gap that may lie between d levels, whose masses depend strongly on the functional."}, "notes": ["A carrier's mass is the harmonic mean over directions.", "The distance to the next band is the least at one k-point, among the states within 0.1 eV of the edge.", "Real 4f levels, which are left out, can lie within the gap, and then take the place of a band edge.", "Values are capped at 50 mₑ. A heavier mass is only rough, and the interpolation's noise can make it far too light.", "Coordinates of k are in the reciprocal axes of the conventional cell.", "The remaining notes are on the crystal's structure and ground state.", "Nd is calculated as trivalent, with its 4f electrons held in the core, so their moment and levels are left out. Its PAW file is pslibrary's, regenerated with an added f projector that was set by agreement with VASP.", "In our tests on oxides and fluorides of Cu or Ag that is beyond divalent, the gap in r²SCAN was typically 45 to 65% narrower than HSE06's, which may itself be too wide."], "caution": "Some of these results are doubtful; see the notes after them.", "structure": {"cell": {"a": 5.675, "b": 12.145, "c": 5.675}, "sites": [["Li", "2a", 0, 0, 0], ["Ag", "2c", 0.5, 0, 0.5], ["Nd", "4i", 0, 0.3506, 0], ["Nd", "4j", 0, 0.1496, 0.5], ["O", "8m", 0.25, 0.25, 0.2498], ["O", "8o", 0.2511, 0, 0.2511]], "relaxed_in": "r²SCAN", "starting_structure": "a calculated one, made by putting other elements into a structure from the Materials Project or the Crystallography Open Database and relaxing it with the learned potential PET-OMat"}, "values": {"electron_mass_mₑ": 1.2, "electron_masses_by_direction_mₑ": {"along a": 0.83, "along c": 0.83, "along b": "over 50"}, "electron_density_of_states_mass_mₑ": 3.2, "effective_density_of_conduction_states_at_300_K_per_cm3": 1.4e+20, "conduction_bottom_at": "zone-boundary point k = (0.5, 0.5, 0.5)", "distance_to_the_next_conduction_band_eV": 3.99, "hole_mass_mₑ": 2.2, "hole_masses_by_direction_mₑ": {"along c": 1.8, "along a": 1.8, "along b": 4.0}, "hole_density_of_states_mass_mₑ": 5.7, "effective_density_of_valence_states_at_300_K_per_cm3": 3.4e+20, "valence_top_at": "zone-boundary point k = (0, 0, 0.5)", "distance_to_the_next_valence_band_eV": 0.0}, "ground_state": {"method": "r²SCAN", "program": "our DFT code", "energy_above_hull_meV_per_atom": 0, "magnetic_order_without_4f_moments": "none"}, "notes_on_the_results": {"notes": ["Electrons, whose edge lies at the zone-boundary point k = (0.5, 0.5, 0.5): 0.83 mₑ along a, 0.83 along c and 850 along b, with a harmonic mean of 1.25. Their density-of-states mass, with all bands and valleys, is 3.17 mₑ. At the edge's own wavevector, the next band lies 4.18 eV higher. Among the states within 0.1 eV of the edge, that vertical distance falls to about 3.99 eV.", "Two bands meet at the valence top, to within 5 meV.", "The gap of these bands, 1.21 eV, is well under HSE06's, 2.25, so their edges may be other states than the real ones, or have other shapes."]}, "run_times": {"this_property": ["Our DFT code, r²SCAN single point with band energies, 2 runs (14 atoms, 48 k-points): 15 s (bands at 2 k-points) and 17 s (bands at 60 k-points) on 4 vCPUs (Intel Xeon).", "Our DFT code, r²SCAN single point with band energies, 4 runs (14 atoms, 48 k-points): from 14 s (bands at 286 k-points) to 27 s (bands at 320 k-points) on 16 vCPUs (Intel Xeon), summing to 88 s.", "BoltzTraP2, band interpolation and Boltzmann transport (14 atoms, 7 bands, 562 irreducible k-points): 6 s on 4 vCPUs (Intel Xeon).", "Together these used 26 vCPU-minutes."]}}